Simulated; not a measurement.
{"series": "Core levels after adsorption of SiMe3(NHSiMe3) on hydroxylated amorphous oxides", "what_changes": "the oxide", "about": "These values are gathered from the members' own records, and the series may have further members that aren't given here. A pair of members is compared in the methods that have both. The methods disagree on it if two put it in opposite orders, each by more than any stated margin, and it's otherwise too close to tell if one is within that margin. Signs are counted likewise. A percentage is null where the mean size is within the margin. Agreement between methods doesn't show that they're right.", "quantities": [{"quantity": "Si 2p3/2 binding energy from the clean face's vacuum level, in eV", "methods_and_checks": ["Plane-wave PAW DFT in VASP 6.6.1, as the difference of total energies with and without a core hole, corrected on a surface for the hole's periodic images. Each functional takes the same structure, which r²SCAN+rVV10 in our DFT code relaxed, mostly from a learned potential's proposal. Each element's binding energies are tied to one measured line, so the functionals' agreement on their size shows little, and it's their changes between members that test them. The runs have a frozen core, and on our test molecules r²SCAN's 2p shifts of Al, Si, P and S were on average 6 to 7% larger than all-electron PySCF's, by up to 0.6 eV, and some metals' were off by as large a share or more. A small shift whose initial- and final-state parts nearly cancel can be off by a larger one. A member with unlike atoms of an element gives the sort that its note names. Unless the quantity names an element, that atom can be of another element from one member to the next, as the one that binds comes first. Outside metals each face has its own zero, its vacuum level, so a change of binding energy between faces includes that of their potentials, and spectra wouldn't show it as it stands. Members can differ in their site and coverage, and their own records have the known errors."], "members": [{"member": "amorphous SiO₂ with 4.1 OH per nm²", "note": "2p3/2 of Si in SiMe3(NHSiMe3) (which has no bond to the surface), bonded to N and 3 C; its sort is unchecked against measurements", "r²SCAN": 105.78, "HSE06": 105.79, "PBEsol": 105.72}, {"member": "amorphous InGaZnO₄ with 6.9 OH per nm²", "note": "2p3/2 of Si in SiMe3(NHSiMe3) (which has no bond to the surface), bonded to N and 3 C; its sort is unchecked against measurements", "r²SCAN": 105.45, "HSE06": 105.5, "PBEsol": 105.37}, {"member": "amorphous HfO₂ with 6.7 OH per nm²", "note": "2p3/2 of Si in SiMe3(NHSiMe3) (which has no bond to the surface), bonded to N and 3 C; its sort is unchecked against measurements", "r²SCAN": 105.47, "HSE06": 105.51, "PBEsol": 105.4}], "agreement": {"margin": 0.1, "all methods": {"on_each_member's_sign": {"agree": 3, "disagree": 0}, "on_each_pair's_order": {"agree": 2, "disagree": 0, "too_close_to_tell": 1}}, "HSE06 against r²SCAN": {"on_each_member's_sign": {"agree": 3, "disagree": 0}, "on_each_pair's_order": {"agree": 2, "disagree": 0, "too_close_to_tell": 1}, "mean_difference": 0.0333, "mean_absolute_difference_as_percent_of_the_mean_size": 0.0, "mean_absolute_difference_in_changes_between_members_as_percent_of_their_mean_size": 12.1}, "PBEsol against r²SCAN": {"on_each_member's_sign": {"agree": 3, "disagree": 0}, "on_each_pair's_order": {"agree": 2, "disagree": 0, "too_close_to_tell": 1}, "mean_difference": -0.07, "mean_absolute_difference_as_percent_of_the_mean_size": 0.1, "mean_absolute_difference_in_changes_between_members_as_percent_of_their_mean_size": 6.1}}}, {"quantity": "shift from free SiMe3(NHSiMe3)'s Si bonded to N and 3 C, in eV", "methods_and_checks": ["Plane-wave PAW DFT in VASP 6.6.1, as the difference of total energies with and without a core hole, corrected on a surface for the hole's periodic images. Each functional takes the same structure, which r²SCAN+rVV10 in our DFT code relaxed, mostly from a learned potential's proposal. Each element's binding energies are tied to one measured line, so the functionals' agreement on their size shows little, and it's their changes between members that test them. The runs have a frozen core, and on our test molecules r²SCAN's 2p shifts of Al, Si, P and S were on average 6 to 7% larger than all-electron PySCF's, by up to 0.6 eV, and some metals' were off by as large a share or more. A small shift whose initial- and final-state parts nearly cancel can be off by a larger one. A member with unlike atoms of an element gives the sort that its note names. Unless the quantity names an element, that atom can be of another element from one member to the next, as the one that binds comes first. Outside metals each face has its own zero, its vacuum level, so a change of binding energy between faces includes that of their potentials, and spectra wouldn't show it as it stands. Members can differ in their site and coverage, and their own records have the known errors."], "members": [{"member": "amorphous SiO₂ with 4.1 OH per nm²", "note": "2p3/2 of Si in SiMe3(NHSiMe3) (which has no bond to the surface), bonded to N and 3 C; counted from free SiMe3(NHSiMe3)'s Si bonded to N and 3 C; its sort is unchecked against measurements", "r²SCAN": -0.11, "HSE06": -0.12, "PBEsol": -0.16}, {"member": "amorphous InGaZnO₄ with 6.9 OH per nm²", "note": "2p3/2 of Si in SiMe3(NHSiMe3) (which has no bond to the surface), bonded to N and 3 C; counted from free SiMe3(NHSiMe3)'s Si bonded to N and 3 C; its sort is unchecked against measurements", "r²SCAN": -0.44, "HSE06": -0.41, "PBEsol": -0.51}, {"member": "amorphous HfO₂ with 6.7 OH per nm²", "note": "2p3/2 of Si in SiMe3(NHSiMe3) (which has no bond to the surface), bonded to N and 3 C; counted from free SiMe3(NHSiMe3)'s Si bonded to N and 3 C; its sort is unchecked against measurements", "r²SCAN": -0.42, "HSE06": -0.41, "PBEsol": -0.49}], "agreement": {"margin": 0.1, "all methods": {"on_each_member's_sign": {"agree": 3, "disagree": 0}, "on_each_pair's_order": {"agree": 2, "disagree": 0, "too_close_to_tell": 1}}, "HSE06 against r²SCAN": {"on_each_member's_sign": {"agree": 3, "disagree": 0}, "on_each_pair's_order": {"agree": 2, "disagree": 0, "too_close_to_tell": 1}, "mean_difference": 0.01, "mean_absolute_difference_as_percent_of_the_mean_size": 5.2, "mean_absolute_difference_in_changes_between_members_as_percent_of_their_mean_size": 12.1}, "PBEsol against r²SCAN": {"on_each_member's_sign": {"agree": 3, "disagree": 0}, "on_each_pair's_order": {"agree": 2, "disagree": 0, "too_close_to_tell": 1}, "mean_difference": -0.0633, "mean_absolute_difference_as_percent_of_the_mean_size": 19.6, "mean_absolute_difference_in_changes_between_members_as_percent_of_their_mean_size": 6.1}}}, {"quantity": "N 1s binding energy from the clean face's vacuum level, in eV", "methods_and_checks": ["Plane-wave PAW DFT in VASP 6.6.1, as the difference of total energies with and without a core hole, corrected on a surface for the hole's periodic images. Each functional takes the same structure, which r²SCAN+rVV10 in our DFT code relaxed, mostly from a learned potential's proposal. Each element's binding energies are tied to one measured line, so the functionals' agreement on their size shows little, and it's their changes between members that test them. The runs have a frozen core, and on our test molecules r²SCAN's 2p shifts of Al, Si, P and S were on average 6 to 7% larger than all-electron PySCF's, by up to 0.6 eV, and some metals' were off by as large a share or more. A small shift whose initial- and final-state parts nearly cancel can be off by a larger one. A member with unlike atoms of an element gives the sort that its note names. Unless the quantity names an element, that atom can be of another element from one member to the next, as the one that binds comes first. Outside metals each face has its own zero, its vacuum level, so a change of binding energy between faces includes that of their potentials, and spectra wouldn't show it as it stands. Members can differ in their site and coverage, and their own records have the known errors."], "members": [{"member": "amorphous SiO₂ with 4.1 OH per nm²", "note": "1s of N in SiMe3(NHSiMe3) (which has no bond to the surface), bonded to H and 2 Si; its sort is unchecked against measurements", "r²SCAN": 403.47, "HSE06": 403.47, "PBEsol": 403.52}, {"member": "amorphous InGaZnO₄ with 6.9 OH per nm²", "note": "1s of N in SiMe3(NHSiMe3) (which has no bond to the surface), bonded to H and 2 Si; its sort is unchecked against measurements", "r²SCAN": 402.56, "HSE06": 402.62, "PBEsol": 402.6}, {"member": "amorphous HfO₂ with 6.7 OH per nm²", "note": "1s of N in SiMe3(NHSiMe3) (which has no bond to the surface), bonded to H and 2 Si; its sort is unchecked against measurements", "r²SCAN": 402.59, "HSE06": 402.65, "PBEsol": 402.62}], "agreement": {"margin": 0.1, "all methods": {"on_each_member's_sign": {"agree": 3, "disagree": 0}, "on_each_pair's_order": {"agree": 2, "disagree": 0, "too_close_to_tell": 1}}, "HSE06 against r²SCAN": {"on_each_member's_sign": {"agree": 3, "disagree": 0}, "on_each_pair's_order": {"agree": 2, "disagree": 0, "too_close_to_tell": 1}, "mean_difference": 0.04, "mean_absolute_difference_as_percent_of_the_mean_size": 0.0, "mean_absolute_difference_in_changes_between_members_as_percent_of_their_mean_size": 6.6}, "PBEsol against r²SCAN": {"on_each_member's_sign": {"agree": 3, "disagree": 0}, "on_each_pair's_order": {"agree": 2, "disagree": 0, "too_close_to_tell": 1}, "mean_difference": 0.04, "mean_absolute_difference_as_percent_of_the_mean_size": 0.0, "mean_absolute_difference_in_changes_between_members_as_percent_of_their_mean_size": 2.2}}}, {"quantity": "shift from free SiMe3(NHSiMe3)'s N bonded to H and 2 Si, in eV", "methods_and_checks": ["Plane-wave PAW DFT in VASP 6.6.1, as the difference of total energies with and without a core hole, corrected on a surface for the hole's periodic images. Each functional takes the same structure, which r²SCAN+rVV10 in our DFT code relaxed, mostly from a learned potential's proposal. Each element's binding energies are tied to one measured line, so the functionals' agreement on their size shows little, and it's their changes between members that test them. The runs have a frozen core, and on our test molecules r²SCAN's 2p shifts of Al, Si, P and S were on average 6 to 7% larger than all-electron PySCF's, by up to 0.6 eV, and some metals' were off by as large a share or more. A small shift whose initial- and final-state parts nearly cancel can be off by a larger one. A member with unlike atoms of an element gives the sort that its note names. Unless the quantity names an element, that atom can be of another element from one member to the next, as the one that binds comes first. Outside metals each face has its own zero, its vacuum level, so a change of binding energy between faces includes that of their potentials, and spectra wouldn't show it as it stands. Members can differ in their site and coverage, and their own records have the known errors."], "members": [{"member": "amorphous SiO₂ with 4.1 OH per nm²", "note": "1s of N in SiMe3(NHSiMe3) (which has no bond to the surface), bonded to H and 2 Si; counted from free SiMe3(NHSiMe3)'s N bonded to H and 2 Si; its sort is unchecked against measurements", "r²SCAN": 0.36, "HSE06": 0.35, "PBEsol": 0.33}, {"member": "amorphous InGaZnO₄ with 6.9 OH per nm²", "note": "1s of N in SiMe3(NHSiMe3) (which has no bond to the surface), bonded to H and 2 Si; counted from free SiMe3(NHSiMe3)'s N bonded to H and 2 Si; its sort is unchecked against measurements", "r²SCAN": -0.55, "HSE06": -0.5, "PBEsol": -0.59}, {"member": "amorphous HfO₂ with 6.7 OH per nm²", "note": "1s of N in SiMe3(NHSiMe3) (which has no bond to the surface), bonded to H and 2 Si; counted from free SiMe3(NHSiMe3)'s N bonded to H and 2 Si; its sort is unchecked against measurements", "r²SCAN": -0.52, "HSE06": -0.47, "PBEsol": -0.57}], "agreement": {"margin": 0.1, "all methods": {"on_each_member's_sign": {"agree": 3, "disagree": 0}, "on_each_pair's_order": {"agree": 2, "disagree": 0, "too_close_to_tell": 1}}, "HSE06 against r²SCAN": {"on_each_member's_sign": {"agree": 3, "disagree": 0}, "on_each_pair's_order": {"agree": 2, "disagree": 0, "too_close_to_tell": 1}, "mean_difference": 0.03, "mean_absolute_difference_as_percent_of_the_mean_size": 7.7, "mean_absolute_difference_in_changes_between_members_as_percent_of_their_mean_size": 6.6}, "PBEsol against r²SCAN": {"on_each_member's_sign": {"agree": 3, "disagree": 0}, "on_each_pair's_order": {"agree": 2, "disagree": 0, "too_close_to_tell": 1}, "mean_difference": -0.04, "mean_absolute_difference_as_percent_of_the_mean_size": 8.4, "mean_absolute_difference_in_changes_between_members_as_percent_of_their_mean_size": 2.2}}}, {"quantity": "C 1s binding energy from the clean face's vacuum level, in eV", "methods_and_checks": ["Plane-wave PAW DFT in VASP 6.6.1, as the difference of total energies with and without a core hole, corrected on a surface for the hole's periodic images. Each functional takes the same structure, which r²SCAN+rVV10 in our DFT code relaxed, mostly from a learned potential's proposal. Each element's binding energies are tied to one measured line, so the functionals' agreement on their size shows little, and it's their changes between members that test them. The runs have a frozen core, and on our test molecules r²SCAN's 2p shifts of Al, Si, P and S were on average 6 to 7% larger than all-electron PySCF's, by up to 0.6 eV, and some metals' were off by as large a share or more. A small shift whose initial- and final-state parts nearly cancel can be off by a larger one. A member with unlike atoms of an element gives the sort that its note names. Unless the quantity names an element, that atom can be of another element from one member to the next, as the one that binds comes first. Outside metals each face has its own zero, its vacuum level, so a change of binding energy between faces includes that of their potentials, and spectra wouldn't show it as it stands. Members can differ in their site and coverage, and their own records have the known errors."], "members": [{"member": "amorphous SiO₂ with 4.1 OH per nm²", "note": "1s of C in SiMe3(NHSiMe3) (which has no bond to the surface), bonded to 3 H and Si; its sort is unchecked against measurements", "r²SCAN": 289.25, "HSE06": 289.26, "PBEsol": 289.24}, {"member": "amorphous InGaZnO₄ with 6.9 OH per nm²", "note": "1s of C in SiMe3(NHSiMe3) (which has no bond to the surface), bonded to 3 H and Si; its sort is unchecked against measurements", "r²SCAN": 289.27, "HSE06": 289.33, "PBEsol": 289.25}, {"member": "amorphous HfO₂ with 6.7 OH per nm²", "note": "1s of C in SiMe3(NHSiMe3) (which has no bond to the surface), bonded to 3 H and Si; its sort is unchecked against measurements", "r²SCAN": 288.76, "HSE06": 288.8, "PBEsol": 288.73}], "agreement": {"margin": 0.1, "all methods": {"on_each_member's_sign": {"agree": 3, "disagree": 0}, "on_each_pair's_order": {"agree": 2, "disagree": 0, "too_close_to_tell": 1}}, "HSE06 against r²SCAN": {"on_each_member's_sign": {"agree": 3, "disagree": 0}, "on_each_pair's_order": {"agree": 2, "disagree": 0, "too_close_to_tell": 1}, "mean_difference": 0.0367, "mean_absolute_difference_as_percent_of_the_mean_size": 0.0, "mean_absolute_difference_in_changes_between_members_as_percent_of_their_mean_size": 9.8}, "PBEsol against r²SCAN": {"on_each_member's_sign": {"agree": 3, "disagree": 0}, "on_each_pair's_order": {"agree": 2, "disagree": 0, "too_close_to_tell": 1}, "mean_difference": -0.02, "mean_absolute_difference_as_percent_of_the_mean_size": 0.0, "mean_absolute_difference_in_changes_between_members_as_percent_of_their_mean_size": 3.9}}}, {"quantity": "shift from free SiMe3(NHSiMe3)'s C bonded to 3 H and Si, in eV", "methods_and_checks": ["Plane-wave PAW DFT in VASP 6.6.1, as the difference of total energies with and without a core hole, corrected on a surface for the hole's periodic images. Each functional takes the same structure, which r²SCAN+rVV10 in our DFT code relaxed, mostly from a learned potential's proposal. Each element's binding energies are tied to one measured line, so the functionals' agreement on their size shows little, and it's their changes between members that test them. The runs have a frozen core, and on our test molecules r²SCAN's 2p shifts of Al, Si, P and S were on average 6 to 7% larger than all-electron PySCF's, by up to 0.6 eV, and some metals' were off by as large a share or more. A small shift whose initial- and final-state parts nearly cancel can be off by a larger one. A member with unlike atoms of an element gives the sort that its note names. Unless the quantity names an element, that atom can be of another element from one member to the next, as the one that binds comes first. Outside metals each face has its own zero, its vacuum level, so a change of binding energy between faces includes that of their potentials, and spectra wouldn't show it as it stands. Members can differ in their site and coverage, and their own records have the known errors."], "members": [{"member": "amorphous SiO₂ with 4.1 OH per nm²", "note": "1s of C in SiMe3(NHSiMe3) (which has no bond to the surface), bonded to 3 H and Si; counted from free SiMe3(NHSiMe3)'s C bonded to 3 H and Si; its sort is unchecked against measurements", "r²SCAN": -0.34, "HSE06": -0.35, "PBEsol": -0.39}, {"member": "amorphous InGaZnO₄ with 6.9 OH per nm²", "note": "1s of C in SiMe3(NHSiMe3) (which has no bond to the surface), bonded to 3 H and Si; counted from free SiMe3(NHSiMe3)'s C bonded to 3 H and Si; its sort is unchecked against measurements", "r²SCAN": -0.31, "HSE06": -0.27, "PBEsol": -0.39}, {"member": "amorphous HfO₂ with 6.7 OH per nm²", "note": "1s of C in SiMe3(NHSiMe3) (which has no bond to the surface), bonded to 3 H and Si; counted from free SiMe3(NHSiMe3)'s C bonded to 3 H and Si; its sort is unchecked against measurements", "r²SCAN": -0.82, "HSE06": -0.8, "PBEsol": -0.91}], "agreement": {"margin": 0.1, "all methods": {"on_each_member's_sign": {"agree": 3, "disagree": 0}, "on_each_pair's_order": {"agree": 2, "disagree": 0, "too_close_to_tell": 1}}, "HSE06 against r²SCAN": {"on_each_member's_sign": {"agree": 3, "disagree": 0}, "on_each_pair's_order": {"agree": 2, "disagree": 0, "too_close_to_tell": 1}, "mean_difference": 0.0167, "mean_absolute_difference_as_percent_of_the_mean_size": 4.8, "mean_absolute_difference_in_changes_between_members_as_percent_of_their_mean_size": 9.8}, "PBEsol against r²SCAN": {"on_each_member's_sign": {"agree": 3, "disagree": 0}, "on_each_pair's_order": {"agree": 2, "disagree": 0, "too_close_to_tell": 1}, "mean_difference": -0.0733, "mean_absolute_difference_as_percent_of_the_mean_size": 15.0, "mean_absolute_difference_in_changes_between_members_as_percent_of_their_mean_size": 7.8}}}]}